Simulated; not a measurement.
{"formula": "Ce7BBr12", "space_group": "R-3", "property": "orbital make-up of the electronic states", "method": {"name": "r²SCAN+U (U = 1 eV on Ce), with Löwdin's projections of the states", "program": "dft", "known_error": "We haven't tested it with a U on an f shell, and without a U another choice of orbitals often changes a share by 10 to 60% of itself, and typically moves a centre by 0.1 eV, or by 0.3 for an early metal's d and 0.7 for a metal's p."}, "notes": ["The DFT code projects the states on free atoms' orbitals, made orthogonal by Löwdin's method, and our own script averages over energy, so counts and shares are approximate.", "A shell's centre is the mean energy of the middle 80% of its filled states, over all its element's atoms, and its marks are the means around their 10% and 90% points. Its count includes its share of the bonds, so a formally empty shell has one too.", "Energies are from the valence-band top, and states are counted down to −12 eV, or −17 for Ce 5d, B 2p and Br 4p. A shell may have gaps between its marks, so its centre is a mean and needn't be a level. Weight in a distant band can pull a mark far out, and the centre too.", "The U lowers the filled states of the shell that it acts on and raises the empty ones, so these figures depend on its size.", "The shares of the highest filled and the lowest empty state are means over any states that are degenerate with them. Those within 0.3 eV can differ, since a flatter band nearby can outweigh that state.", "The rest of the states lies in shells that aren't named, such as most elements' outer s, or in no orbital, as between the atoms. Most metals' empty p shells aren't projected on, so their neighbours' counts and shares take in part of that weight.", "The d shell of Ce is wide enough to take in part of the neighbours' states, so its weight in the filled states can be too high.", "These states are calculated without spin–orbit coupling, which would split Br 4p and Ce 4f.", "The remaining notes are on the crystal's structure and ground state.", "In our tests on UO₂, CeO₂ and CeF₃, the gap in r²SCAN+U was about 1 to 3 eV too narrow (against the measured gaps in Chen and Kaltsoyannis, J. Phys. Chem. C 126, 11426, 2022; Lukens et al., Chemical Science, 2023; and Itoh et al., Journal of Luminescence, 2009).", "r²SCAN+U can choose the wrong magnetic order, or give one to a crystal that really has none."], "caution": "The crystal's structure or ground state is in some doubt; see the notes after the results.", "structure": {"cell": {"a": 15.163, "c": 10.366}, "sites": [["Ce", "3a", 0, 0, 0], ["Ce", "18f", 0.0419, 0.1619, 0.3507], ["B", "3b", 0, 0, 0.5], ["Br", "18f", 0.0212, 0.5847, 0.1615], ["Br", "18f", 0.0484, 0.1832, 0.8366]], "relaxed_in": "r²SCAN+U (U = 1 eV on Ce)", "starting_structure": "a calculated one from the Alexandria database"}, "values": {"filled_shells": {"Ce 5d": {"electrons_per_atom": 1.8, "centre_eV": -3.35, "lower_mark_eV": null, "upper_mark_eV": -0.4}, "Ce 4f": {"electrons_per_atom": 1.2, "centre_eV": -1.43, "lower_mark_eV": -2.4, "upper_mark_eV": -0.8}, "B 2p": {"electrons_per_atom": 2.4, "centre_eV": -1.3, "lower_mark_eV": -1.6, "upper_mark_eV": -1.1}, "Br 4p": {"electrons_per_atom": 5.3, "centre_eV": -4.94, "lower_mark_eV": -5.7, "upper_mark_eV": -4.2}}, "shares_within_0.3_eV_of_the_valence_band_top_percent": {"Ce 5d": 49, "Ce 4f": 38, "Br 4p": 8, "B 2p": 1, "the rest": 4}, "shares_within_0.3_eV_of_the_conduction_band_bottom_percent": {"Ce 5d": 55, "Ce 4f": 40, "Br 4p": 2, "the rest": 2}, "shares_of_the_highest_filled_state_percent": {"Ce 4f": 62, "Ce 5d": 29, "Br 4p": 5, "the rest": 3}, "shares_of_the_lowest_empty_state_percent": {"Ce 5d": 86, "Ce 4f": 7, "Br 4p": 4, "the rest": 3}}, "ground_state": {"method": "r²SCAN+U", "program": "dft", "energy_above_hull_meV_per_atom": 0, "magnetic_order": "antiferromagnetic"}, "notes_on_the_results": {"notes": ["Part of Ce 5d lies far down, among the s bands, which pull its lower mark down to −7.4 eV, so that isn't given as a value.", "The remaining notes are on the crystal's structure and ground state.", "The electrons with a U may settle in several states, and this is the lowest that a search found in this cell."]}, "run_times": {"this_property": ["r²SCAN+U single point with density of states, with its SCF unconverged (40 atoms, 36 k-points, 168-point k-mesh for the density of states, spin-polarised): 44 min on 16 vCPUs (Intel Xeon).", "r²SCAN+U single point with density of states (40 atoms, 36 k-points, 168-point k-mesh for the density of states, spin-polarised): 61 min on 32 vCPUs (Intel Xeon).", "Together these used 44 vCPU-hours."]}}